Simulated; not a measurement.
{"formula": "KCaAsO4", "space_group": "Cmcm", "property": "relaxed structure and formation energy", "method": {"name": "r²SCAN", "program": "dft", "known_error": "On oxides and halides in our tests, it missed measured formation enthalpies by 0.07 eV per atom and volumes by 1% on average. Its competing phases and elements may have used any of our builds. Put on one zero, their energies agreed within 0.13 meV per atom in nine of ten, but about one magnetic run in fifty ended in another state."}, "notes": ["A learned potential took the relaxation's first steps, and DFT finished it. No distortion of lower symmetry was looked for, except any that an order of spins or orbitals brings, so the crystal may be unstable against one.", "The hull is built from a list of measured and predicted phases of these elements, in the same method. Most of those were relaxed by a learned potential and then loosely by DFT, which in a few left the potential's cell as it was.", "A label such as O1 counts that element's sites, in the structure's order.", "The formation energy is relative to bcc K, fcc Ca, black As (not its usual form) and O₂ molecules.", "The gap in r²SCAN is typically 20 to 30% too narrow, by our tests."], "structure": {"cell": {"a": 5.773, "b": 9.569, "c": 7.594}, "sites": [["K", "4c", 0, 0.3158, 0.25], ["Ca", "4a", 0, 0, 0], ["As", "4c", 0, 0.6638, 0.25], ["O", "8f", 0, 0.2313, 0.5734], ["O", "8g", 0.24, 0.5583, 0.25]], "relaxed_in": "r²SCAN", "before_relaxation": {"source": "a calculated one from the Open Quantum Materials Database", "space_group": "Cmcm", "cell": {"a": 5.749, "b": 9.55, "c": 7.534}, "sites": [["K", "4c", 0, 0.3161, 0.25], ["Ca", "4a", 0, 0, 0], ["As", "4c", 0, 0.662, 0.25], ["O", "8f", 0, 0.2316, 0.5696], ["O", "8g", 0.2436, 0.554, 0.25]]}}, "values": {"formation_energy_eV_per_atom": -2.275, "energy_above_hull_meV_per_atom": 8, "cohesive_energy_eV_per_atom": 4.73, "band_gap_eV": 4.6, "gap_is_direct": true, "least_direct_gap_eV": 4.6, "density_g_per_cm3": 3.45, "volume_Å3_per_atom": 14.98, "magnetic_order": "none", "dimensions_of_bonding": 3, "is_polar": false, "nearest_neighbours_Å": {"As–O": 1.67, "Ca–O": 2.28, "K–O": 2.59}, "neighbours": {"K": "10 O at 2.59 to 3.21 Å and 2 As at 3.23 Å [1 more As at 3.33 Å]", "Ca": "6 O (2 at 2.28 and 4 at 2.48 Å) [CaO₆ octahedron, angles 74 to 106°]", "As": "4 O (2 at 1.67 and 2 at 1.71 Å) and 2 K at 3.23 Å", "O1": "1 As at 1.67 Å, 1 Ca at 2.28 Å and 3 K (1 at 2.59 and 2 at 3.21 Å)", "O2": "1 As at 1.71 Å, 2 Ca at 2.48 Å and 2 K at 2.70 and 2.89 Å"}, "shortest_distances_of_other_pairs_Å": {"K–Ca": 3.57, "Ca–Ca": 3.8}, "lowest_mixture_of_other_formulas": [{"formula": "Ca3(AsO4)2", "space_group": "R3", "share_of_atoms": 0.619, "formation_energy_eV_per_atom": -2.496, "structure_is_from": "the Materials Project"}, {"formula": "K3AsO4", "space_group": "Pnma", "share_of_atoms": 0.381, "formation_energy_eV_per_atom": -1.88, "structure_is_by_analogy": true}], "energy_above_that_mixture_meV_per_atom": -14}, "notes_on_the_results": {"notes": ["Through its 6 O, Ca shares edges with 2 Ca, and corners with 6 As. Through its 4 O, As shares corners with 6 Ca. That count leaves out K.", "The crystal lies 8 meV per atom above another structure of this formula, one built by analogy with a form of NaCaAsO₄, in space group Pnma. That structure has a formation energy of −2.283 eV per atom and 15.9 Å³ per atom, and is listed with 28 atoms in its primitive cell. On its own mesh of k-points, that structure's gap is 4.6 eV in r²SCAN.", "The relaxed crystal is itself among the listed phases, one from OQMD.", "No moments survive from a start with parallel spins.", "The band gap is direct, at Γ. The valence bands are as high at a point near k = (0.18, 1, 0), to within 0.01 eV. Here k is in the reciprocal axes of the conventional cell."]}, "run_times": {"relaxation_and_ground_state": ["The learned potential PET-MAD, first guess at the structure, which DFT may not use (14 atoms): 12 s on 4 vCPUs (Intel Xeon).", "r²SCAN single point, 2 runs (14 atoms): 17 s (48 k-points, spin-polarised) and 23 s (180 k-points) on 4 vCPUs (Intel Xeon).", "r²SCAN relaxation (14 atoms, 48 k-points, 4 steps): 7 s on 4 vCPUs (Intel Xeon 6975P-C).", "r²SCAN single point with band energies, 2 runs (14 atoms, 48 k-points): 7 s (bands at 11 k-points) and 15 s (bands at 63 k-points) on 4 vCPUs.", "Together these used 5.4 vCPU-minutes."]}}